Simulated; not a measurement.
{"formula": "CsSCN", "space_group": "Pnma", "property": "sound speeds, the Debye temperature, and rough estimates of the thermal conductivity", "method": {"name": "Christoffel's equation for sound, starting from the crystal as relaxed in r²SCAN+D3", "program": "dft", "run_in": "r²SCAN+D3", "by_quantity": ["Debye temperature, longitudinal speed of sound, transverse speed of sound: r²SCAN+D3, from the elastic constants"], "in_general": "The elastic constants, from strained cells in the ground state's own method, give the speeds and the Debye temperature. Cahill's model gives the conductivity of a glass, and Slack's formula a rough one for the crystal, with no scattering calculated and the anharmonicity guessed from Poisson's ratio. In our test on 51 measured crystals, with r²SCAN's elastic constants, Slack's was typically off by a factor of 2.6, either way. The ground state's own program gives the stresses. Our own scripts fit the elastic constants to them, and apply the published formulas."}, "caution": "Some of these results are doubtful; see the notes after them.", "structure": {"cell": {"a": 7.958, "b": 6.231, "c": 8.368}, "sites": [["Cs", "4c", 0.176, 0.25, 0.1091], ["C", "4c", 0.1711, 0.25, 0.5603], ["N", "4c", 0.2852, 0.25, 0.4705], ["S", "4c", 0.0172, 0.25, 0.689]], "relaxed_in": "r²SCAN+D3", "starting_structure": "a calculated one from the Materials Project"}, "values": {"longitudinal_sound_speed_of_a_polycrystal_in_km/s": 2.71, "shear_sound_speed_of_a_polycrystal_in_km/s": 1.35, "Debye_mean_of_the_sound_speeds_in_km/s": 1.46, "highest_sound_speed_in_any_direction_in_km/s": 3.22, "lowest_sound_speed_in_any_direction_in_km/s": 0.97, "acoustic_impedance_of_a_polycrystal_in_MRayl": 8.3, "Debye_temperature_from_the_elastic_constants_in_K": 147, "least_lattice_thermal_conductivity_at_300_K_by_Cahill's_model_in_W/(m_K)": 0.34, "lattice_thermal_conductivity_at_300_K_by_Slack's_formula_in_W/(m_K)": 0.2}, "notes_on_the_results": {"notes": ["Sound, from the elastic constants by the DFT code's r²SCAN+D3: in a polycrystal 2.71 km/s lengthwise and 1.35 in shear, from a bulk modulus of 15.1 GPa, a shear modulus of 5.5 GPa and a density of 3.06 g/cm³. Its acoustic impedance is 8.3 MRayl.", "The three waves' speeds in km/s are 2.57, 1.75 and 1.10 along a; 2.95, 1.10 and 0.97 along b; 3.18, 1.75 and 0.97 along c. Over all directions they range from 0.97 to 3.22.", "Debye temperature: 147 K, from a mean speed of 1.46 km/s, which is over the single crystal's directions and weights the slowest waves most.", "Cahill's model gives 0.34 W/(m K) at 300 K for the conductivity that its lattice would have as a glass, which is roughly the least that it could have.", "Slack's formula gives 0.17 W/(m K) at 300 K, for 16 atoms in the primitive cell and a Grüneisen parameter of 2.02, which is only guessed from Poisson's ratio, 0.34. No scattering of phonons was calculated. That is under the value for a glass, so one of the two estimates has failed here."]}, "run_times": {"this_calculation": ["r²SCAN+D3 relaxation in a fixed cell for the elastic constants, 7 runs (16 atoms, 48 k-points): from 7 s (4 steps) to 19 s (5 steps) on 16 vCPUs, summing to 74 s."]}}